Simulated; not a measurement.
{"formula": "HfPd8Al2", "space_group": "Immm", "property": "plasma frequency and Fermi velocity", "method": {"name": "r²SCAN", "program": "The DFT code and BoltzTraP2 26.3.1", "known_error": "In our tests on 28 metals, its plasma frequencies missed the measured ones by 13% in the median and were mostly too high, most of all in the magnets Fe and FeSn, at 1.7 and 2.6 times the measured."}, "notes": ["BoltzTraP2 interpolated the bands from 1513 irreducible k-points. The sums over the Fermi surface are at 300 K, without spin–orbit coupling. The plasma frequency is Drude's, unscreened. All electrons are taken to have one mean free path λ, which isn't calculated. Correlations that make electrons heavier are left out."], "structure": {"cell": {"a": 4.017, "b": 6.881, "c": 12.265}, "sites": [["Hf", "2a", 0, 0, 0], ["Pd", "4h", 0, 0.1994, 0.5], ["Pd", "4j", 0.5, 0, 0.1487], ["Pd", "8l", 0, 0.2803, 0.1647], ["Al", "4i", 0, 0, 0.3132]], "relaxed_in": "r²SCAN", "starting_structure": "a calculated one from the Alexandria database"}, "values": {"plasma_frequency_eV": 4.32, "rms_fermi_velocity_1e5_m_per_s": 5.65, "resistivity_times_mean_free_path_1e-16_ohm_m2": 16.4, "lowest_plasma_frequency_eV": 3.89, "highest_plasma_frequency_eV": 4.71, "resistivity_times_mean_free_path_along_best_axis_1e-16_ohm_m2": 14.2, "resistivity_times_mean_free_path_along_worst_axis_1e-16_ohm_m2": 18.2}, "ground_state": {"method": "r²SCAN", "program": "dft", "energy_above_hull_meV_per_atom": 55, "magnetic_order": "none"}, "notes_on_the_results": {"notes": ["The plasma frequency is 4.71 eV along b, 4.32 along a and 3.89 along c, with a root mean square of 4.32. On their own k-mesh, these sums have 0.35 states per eV and atom at the Fermi level.", "The resistivity times λ is 14.2 × 10⁻¹⁶ Ω m² along b, 17.5 along a and 18.2 along c, with a harmonic mean of 16.4."]}, "run_times": {"this_property": ["r²SCAN single point with band energies, 8 runs (11 atoms, 300 k-points): from 6 s (bands at 93 k-points) to 45 s (bands at 757 k-points) on 16 vCPUs, summing to 4.2 min.", "BoltzTraP2, band interpolation and Boltzmann transport, 4 runs (11 atoms, 4 bands): from 6 s (93 irreducible k-points) to 14 s (1,513 irreducible k-points) on 4 vCPUs (AMD EPYC), summing to 36 s.", "Together these used 70 vCPU-minutes."]}}